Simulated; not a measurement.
{"formula": "TlAuCl2", "space_group": "R-3m", "property": "orbital make-up of the electronic states", "method": {"name": "r²SCAN+rVV10, with Löwdin's projections of the states", "program": "our DFT code", "known_error": "In our tests on 61 crystals, our DFT code and VASP agreed within 0.05 eV on a centre and 1 point on a share nine times in ten, but another choice of orbitals often changes a share by 10 to 60% of itself, and typically moves a centre by 0.1 eV, or by 0.3 for an early metal's d and 0.7 for a metal's p."}, "notes": ["Our DFT code projects the states on free atoms' orbitals, made orthogonal by Löwdin's method, and our own script averages over energy, so counts and shares are approximate.", "A shell's centre is the mean energy of the middle 80% of its filled states, over all its element's atoms, and its marks are the means around their 10% and 90% points. Its count includes its share of the bonds, so a formally empty shell has one too.", "Energies are from the valence-band top, and states are counted down to −12 eV, or −17 for Tl 6s, Tl 6p and Cl 3p. A shell may have gaps between its marks, so its centre is a mean and needn't be a level. Weight in a distant band can pull a mark far out, and the centre too.", "The shares of the highest filled and the lowest empty state are means over any states that are degenerate with them. Those within 0.3 eV can differ, since a flatter band nearby can outweigh that state.", "The rest of the states lies in shells that aren't named, such as most elements' outer s, or in no orbital, as between the atoms. Most metals' empty p shells aren't projected on, so their neighbours' counts and shares take in part of that weight.", "These states are calculated without spin–orbit coupling, which would split Au 5d and Tl 6p.", "The remaining notes are on the crystal's structure and ground state.", "In our tests on compounds of Rh, Ir, Pd, Pt or Au with oxygen or a halogen, the gap in r²SCAN+rVV10 was typically 30 to 50% narrower than HSE06's, which may itself be too wide.", "With spin–orbit coupling a gap in r²SCAN+rVV10 is usually too narrow, so it needn't be nearer the real one than the gap without."], "caution": "The crystal's structure or ground state is in some doubt; see the notes after the results.", "values": {"filled_shells": {"Tl 6s": {"electrons_per_atom": 1.9, "centre_eV": -3.59, "lower_mark_eV": -5.9, "upper_mark_eV": -0.6}, "Tl 6p": {"electrons_per_atom": 0.8, "centre_eV": null, "lower_mark_eV": null, "upper_mark_eV": -0.8}, "Au 5d": {"electrons_per_atom": 9.6, "centre_eV": -1.61, "lower_mark_eV": -3.8, "upper_mark_eV": -0.5}, "Cl 3p": {"electrons_per_atom": 5.4, "centre_eV": -2.69, "lower_mark_eV": -5.1, "upper_mark_eV": -0.5}}, "shares_within_0.3_eV_of_the_valence_band_top_percent": {"Cl 3p": 47, "Au 5d": 33, "Tl 6s": 14, "Tl 6p": 1, "the rest": 5}, "shares_within_0.3_eV_of_the_conduction_band_bottom_percent": {"Tl 6p": 59, "Cl 3p": 5, "Au 5d": 2, "Tl 6s": 1, "the rest": 33}, "shares_of_the_highest_filled_state_percent": {"Cl 3p": 48, "Au 5d": 31, "Tl 6s": 18, "the rest": 4}, "shares_of_the_lowest_empty_state_percent": {"Tl 6p": 62, "Cl 3p": 4, "Au 5d": 2, "the rest": 33}}, "structure": {"cell": {"a": 4.123, "c": 25.678}, "sites": [["Tl", "3a", 0, 0, 0], ["Au", "3b", 0, 0, 0.5], ["Cl", "6c", 0, 0, 0.4115]], "relaxed_in": "r²SCAN+rVV10", "starting_structure": "a calculated one from the Alexandria database"}, "ground_state": {"method": "r²SCAN+rVV10", "program": "our DFT code", "energy_above_hull_meV_per_atom": 168, "magnetic_order": "none"}, "notes_on_the_results": {"notes": ["Part of Tl 6p lies far down, among the s bands, which pull its lower mark down to −15.1 eV, and can pull its centre too, which comes out at −5.29 eV, so neither is given as a value.", "The remaining notes are on the crystal's structure and ground state.", "The crystal's relaxation moved far from the starting structure."]}, "run_times": {"this_property": ["Our DFT code, r²SCAN+rVV10 single point with density of states (4 atoms, 7×7×7 k-mesh, 16×16×16 k-mesh for the density of states): 19 s on 16 vCPUs (Intel Xeon)."]}}